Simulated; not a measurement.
{"formula": "NbPt6Ag", "space_group": "P4/mmm", "property": "orbital make-up of the electronic states", "method": {"name": "r²SCAN, with Löwdin's projections of the states", "program": "our DFT code", "known_error": "In our tests on 61 crystals, our DFT code and VASP agreed within 0.05 eV on a centre and 1 point on a share nine times in ten, but another choice of orbitals often changes a share by 10 to 60% of itself, and typically moves a centre by 0.1 eV, or by 0.3 for an early metal's d and 0.7 for a metal's p."}, "notes": ["Our DFT code projects the states on free atoms' orbitals, made orthogonal by Löwdin's method, and our own script averages over energy, so counts and shares are approximate.", "A shell's centre is the mean energy of the middle 80% of its filled states, over all its element's atoms, and its marks are the means around their 10% and 90% points. Its count includes its share of the bonds, so a formally empty shell has one too.", "Energies are from the Fermi level, and states are counted down to −12 eV, or −17 for Nb 4d. A shell may have gaps between its marks, so its centre is a mean and needn't be a level. Weight in a distant band can pull a mark far out, and the centre too.", "Densities of states are of both spins, and are converged to about 5%, except beside narrow peaks and in dips. Those at the Fermi level are averaged over about 0.1 eV, so beside a steep edge they take in its tail.", "The rest of the states lies in shells that aren't named, such as most elements' outer s, or in no orbital, as between the atoms. Most metals' empty p shells aren't projected on, so their neighbours' counts and shares take in part of that weight.", "These states are calculated without spin–orbit coupling, which would split Pt 5d."], "structure": {"cell": {"a": 3.985, "c": 7.868}, "sites": [["Nb", "1a", 0, 0, 0], ["Pt", "1c", 0.5, 0.5, 0], ["Pt", "1d", 0.5, 0.5, 0.5], ["Pt", "4i", 0, 0.5, 0.2419], ["Ag", "1b", 0, 0, 0.5]], "relaxed_in": "r²SCAN", "starting_structure": "a calculated one from the Alexandria database"}, "values": {"filled_shells": {"Nb 4d": {"electrons_per_atom": 4.0, "centre_eV": -3.85, "lower_mark_eV": -6.6, "upper_mark_eV": -1.0}, "Pt 5d": {"electrons_per_atom": 8.9, "centre_eV": -3.44, "lower_mark_eV": -6.0, "upper_mark_eV": -1.0}, "Ag 4d": {"electrons_per_atom": 9.8, "centre_eV": -4.28, "lower_mark_eV": -6.0, "upper_mark_eV": -1.9}}, "states_at_the_fermi_level_per_eV_per_atom": 0.77, "mean_states_per_eV_per_atom_in_ranges_from_the_fermi_level": {"−1.5 to 0 eV": 0.94, "−0.3 to 0 eV": 0.91, "0 to 0.3 eV": 0.57, "0 to 1.5 eV": 0.52}, "shares_at_the_fermi_level_percent": {"Pt 5d": 80, "Nb 4d": 7, "Ag 4d": 3, "the rest": 10}, "states_at_the_fermi_level_per_eV_per_atom_of_its_element": {"Nb 4d": 0.45, "Pt 5d": 0.81, "Ag 4d": 0.19}}, "ground_state": {"method": "r²SCAN", "program": "our DFT code", "energy_above_hull_meV_per_atom": 0, "magnetic_order": "none"}, "notes_on_the_results": {"notes": ["Within 1.5 eV of the Fermi level the density of states, per eV and atom and averaged over about 0.1 eV, is highest (1.29) at the lower end of that range. Within 1.5 eV of the Fermi level it is lowest (0.14) at +0.60 eV."]}, "run_times": {"this_property": ["Our DFT code, r²SCAN single point with density of states (8 atoms, 405 k-points, 2,601-point k-mesh for the density of states): 14 s on 16 vCPUs (AMD EPYC)."]}}